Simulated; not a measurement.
{"material": "amorphous Ge₂₃Te₆₀Se₁₇", "family": "selector and phase-change alloys", "design": {"base": "Te", "second": "Ge", "second_percent": 23, "third": "Se", "third_percent": 17, "fourth": null, "fourth_percent": 0}, "nominal_atomic_percent": {"Ge": 23.0, "Se": 17.0, "Te": 60.0}, "method": "One cell of this glass, which learned potentials quenched from the melt and DFT then relaxed. One cell's values scatter about the glass's. The melts were cooled under a load, which was chosen to bring six trial glasses near their measured densities. So fast a quench leaves more disorder than a real glass has, and the composition may really crystallise or unmix. VASP then calculated the cells in r²SCAN+rVV10 at one k-point, without spin. A cell counts as relaxed if no force is over 0.15 eV/Å. A learned potential proposes how the ions follow a strain or a field, and directions in which it slides are pinned. That can leave one cell's modulus a fifth too high. The moduli are Voigt's averages, an upper bound. Neighbours are counted within 0.4 Å of the sum of their covalent radii but not across four-membered rings, and their means are over the atoms. The mean bond length averages each kind of bond's median. The formation energy is from the elements' crystals and molecules, whose runs had their own cutoff and k-meshes, with no correction. The electrons' responses are plain r²SCAN's. The spectrum is of independent electrons on a finer mesh, with the empty bands raised by HSE06's shift. Tauc's line is fitted where α is 100,000 to 400,000 per cm. The index is at 1550 nm, from that spectrum alone. The index leaves out the defects' absorption, below the Tauc gap or under 0.25 eV in r²SCAN. A nearly gapless cell's index can be a fifth from the others'.", "check_against_measurements": {"summary": "Against measurements on chalcogenide films and glasses, this method's mean error, and its root-mean-square error in a change, were: density 3% low and 4% (32 cases, and 1 with no value); Young's modulus 14% low and 20% (32 cases); index 7% high and 11% (18 cases); dielectric constant κ 4% high and 24% (8 cases, and 2 with no value); Tauc gap 22% low and 29% (27 cases). Over amorphous materials of all sorts, they were 1% high and 2% for 50 bond lengths, and 1% high and 13% for 53 coordination numbers. Between like materials the Tauc gap did no better than predicting no change. There were too few cases to judge dielectric constant κ. No formation energy or thermal conductivity was compared.", "properties": {"density": {"bar": "met", "least_change_taken_as_resolved": "10%"}, "Young's modulus": {"bar": "missed, with an error in a change of 20%, against a bar of 13% and 44% for predicting no change", "least_change_taken_as_resolved": "22%"}, "refractive index": {"bar": "missed, with an error in a change of 11%, against a bar of 3.5% and 22% for predicting no change", "least_change_taken_as_resolved": "13%"}, "mean bond length": {"bar": "missed, with an error in a change of 2.7% among films, against a bar of 2% and 22% for predicting no change", "least_change_taken_as_resolved": "4%"}, "mean coordination number": {"bar": "missed, with an error in a change of 13% (15% among films), against a bar of 10% and 69% for predicting no change", "least_change_taken_as_resolved": "17%"}}, "failed": {"Tauc gap, between like materials": "an error in a change of 29%, against a bar of 9% and 24% for predicting no change"}}, "atoms_in_the_cell": {"Ge": 23, "Se": 17, "Te": 60}, "density_g_per_cm3": 5.172, "youngs_modulus_gpa": 16.84, "mean_coordination": 2.54, "mean_bond_length_angstrom": 2.628, "formation_energy_ev_per_atom": 0.014, "bulk_modulus_gpa": 14.55, "shear_modulus_gpa": 6.442, "failures": [], "structure_from_the_learned_potential": {"cubic_cell_side_angstrom": 15.009, "positions_angstrom": {"Ge": [[9.121, 13.796, 8.477], [5.799, 3.844, 1.861], [10.144, 1.985, 6.373], [5.498, 10.1, 3.513], [0.765, 2.285, 0.838], [3.43, 3.81, 8.215], [14.061, 10.212, 2.344], [8.221, 9.246, 5.96], [9.324, 7.033, 13.422], [9.675, 2.172, 9.848], [13.774, 11.665, 5.842], [6.842, 11.689, 8.827], [1.674, 5.255, 14.19], [9.564, 2.25, 13.472], [12.796, 2.855, 2.816], [0.874, 6.178, 6.849], [11.646, 12.672, 0.12], [3.432, 5.102, 4.263], [9.214, 10.705, 14.608], [14.546, 9.496, 7.818], [2.94, 6.722, 10.291], [10.565, 10.107, 3.571], [14.916, 8.739, 11.586]], "Se": [[12.562, 10.797, 7.697], [4.909, 6.133, 2.708], [0.664, 10.238, 5.835], [8.379, 2.488, 7.866], [11.835, 8.432, 4.956], [6.157, 11.937, 2.111], [9.39, 11.218, 5.481], [9.162, 11.532, 9.325], [13.688, 3.477, 0.695], [13.845, 7.218, 7.497], [9.682, 14.882, 10.489], [14.265, 13.956, 6.228], [7.19, 8.453, 3.931], [13.377, 10.989, 0.162], [6.849, 13.802, 7.724], [12.669, 11.758, 3.662], [2.371, 4.027, 1.144]], "Te": [[14.708, 6.841, 14.895], [4.363, 13.381, 3.273], [2.956, 7.628, 7.754], [5.56, 2.142, 13.003], [9.506, 12.4, 1.627], [14.287, 14.52, 10.287], [0.704, 0.429, 2.654], [13.156, 7.686, 2.936], [4.262, 0.708, 0.022], [8.285, 3.534, 11.565], [1.917, 12.21, 12.872], [4.099, 8.402, 11.88], [1.639, 11.145, 2.658], [11.986, 6.385, 10.494], [0.857, 3.784, 7.88], [4.011, 2.506, 3.653], [9.592, 7.319, 7.155], [1.951, 0.014, 10.075], [12.008, 3.841, 6.59], [8.116, 8.335, 11.461], [7.927, 6.569, 9.217], [11.346, 5.415, 12.981], [6.818, 0.512, 1.346], [10.563, 12.11, 12.827], [8.91, 1.869, 4.08], [10.423, 8.513, 0.251], [7.5, 5.449, 14.537], [8.511, 14.944, 14.246], [6.065, 9.572, 7.469], [12.809, 0.041, 0.014], [1.764, 14.26, 5.888], [3.359, 8.894, 2.445], [0.411, 6.28, 10.799], [7.7, 4.403, 3.737], [0.932, 9.131, 13.982], [2.807, 13.134, 8.186], [4.948, 11.554, 10.623], [11.582, 4.847, 3.875], [5.893, 2.705, 5.754], [11.051, 0.967, 2.094], [14.628, 2.17, 4.5], [2.623, 12.957, 0.487], [9.5, 3.834, 0.562], [4.304, 4.537, 10.507], [10.823, 14.466, 6.578], [14.233, 12.618, 12.395], [12.356, 9.056, 11.239], [1.158, 10.143, 9.789], [4.78, 5.47, 6.606], [11.969, 1.475, 12.644], [1.329, 1.109, 13.615], [5.556, 0.352, 10.961], [4.763, 11.503, 5.593], [4.038, 6.337, 13.776], [12.102, 3.007, 9.648], [0.734, 3.574, 12.381], [6.443, 13.063, 12.46], [4.298, 1.466, 7.68], [1.047, 6.194, 4.253], [6.846, 10.176, 13.925]]}}, "structure_relaxed_by_dft": {"cubic_cell_side_angstrom": 15.075, "positions_angstrom": {"Ge": [[9.19, 13.784, 8.473], [5.641, 3.888, 1.891], [10.111, 1.952, 6.388], [5.45, 9.908, 3.549], [0.713, 2.366, 0.877], [3.442, 3.987, 8.36], [14.176, 10.455, 2.356], [8.251, 9.168, 5.865], [9.35, 7.041, 13.406], [9.706, 2.068, 9.866], [13.897, 11.867, 5.875], [6.945, 11.637, 8.833], [1.631, 5.312, 14.277], [9.641, 2.15, 13.564], [12.802, 2.925, 2.844], [0.799, 6.383, 7.097], [11.661, 12.764, 0.121], [2.967, 4.733, 4.401], [9.34, 10.603, 14.673], [14.596, 9.716, 7.944], [2.972, 6.918, 10.508], [10.729, 10.081, 3.563], [14.92, 8.849, 11.685]], "Se": [[12.639, 11.066, 7.739], [4.565, 5.917, 2.911], [0.686, 10.409, 5.953], [8.332, 2.275, 7.934], [12.056, 8.546, 4.996], [6.161, 11.607, 1.999], [9.257, 11.199, 5.304], [9.277, 11.513, 9.29], [13.684, 3.53, 0.703], [13.854, 7.452, 7.789], [9.823, 14.84, 10.497], [14.434, 14.172, 6.164], [7.052, 8.198, 3.996], [13.411, 11.105, 0.154], [6.908, 13.763, 7.738], [12.741, 11.926, 3.704], [2.299, 4.1, 1.198]], "Te": [[14.652, 6.838, 14.914], [4.557, 13.187, 3.21], [2.967, 7.733, 7.958], [5.936, 2.158, 12.729], [9.512, 12.39, 1.579], [14.437, 14.698, 10.339], [0.607, 0.537, 2.698], [13.261, 7.995, 2.824], [4.296, 0.836, 0.002], [8.373, 3.52, 11.656], [1.97, 12.331, 12.985], [4.1, 8.597, 12.151], [1.733, 11.279, 2.654], [12.062, 6.383, 10.509], [0.837, 3.948, 8.034], [4.533, 1.899, 3.492], [9.672, 7.253, 6.989], [2.045, 0.011, 10.083], [11.926, 3.882, 6.536], [8.116, 8.282, 11.397], [8.036, 6.526, 9.087], [11.323, 5.331, 12.946], [6.809, 0.544, 1.307], [10.662, 12.095, 12.889], [8.872, 1.852, 4.082], [10.63, 8.413, 0.158], [7.538, 5.466, 14.579], [8.541, 14.917, 14.282], [6.178, 9.492, 7.489], [12.86, 0.07, 15.049], [1.879, 14.34, 5.869], [3.251, 8.91, 2.42], [0.431, 6.4, 10.958], [7.727, 4.38, 3.693], [0.818, 9.145, 14.128], [2.806, 13.184, 8.188], [5.046, 11.554, 10.622], [11.542, 4.892, 3.902], [5.853, 2.857, 5.748], [11.1, 1.012, 2.083], [14.707, 2.37, 4.506], [2.849, 13.297, 0.443], [9.49, 3.804, 0.559], [4.279, 4.682, 10.707], [10.804, 14.482, 6.501], [14.395, 12.874, 12.538], [12.345, 9.049, 11.303], [1.119, 10.323, 9.939], [4.571, 5.598, 6.585], [12.081, 1.494, 12.655], [1.311, 1.173, 13.744], [5.819, 0.202, 10.852], [4.876, 11.414, 5.603], [3.979, 6.525, 14.025], [12.086, 2.987, 9.671], [0.775, 3.59, 12.447], [6.556, 13.016, 12.476], [4.248, 1.632, 7.761], [1.024, 6.624, 4.6], [7.006, 9.927, 13.957]]}}, "run_times": ["melt and quench on a learned NEP in LAMMPS, and an anneal on PET-MAD-S 1.6, 6 runs (100 atoms): 1,023 to 1,561 s each on 4 vCPUs (AMD EPYC).", "r²SCAN+rVV10 relaxation in VASP, 6 runs (100 atoms): 924 to 3,063 s each on 16 vCPUs (AMD EPYC, Intel Xeon).", "r²SCAN response to a field in VASP, 2 runs (100 atoms): 3,524 to 11,043 s each on 16 vCPUs (AMD EPYC).", "r²SCAN+rVV10 force constants in VASP, 2 runs (100 atoms): 782 to 824 s each on 16 vCPUs (AMD EPYC).", "r²SCAN+rVV10 elastic constants in VASP, 6 runs (100 atoms): 967 to 1,757 s each on 16 vCPUs (AMD EPYC, Intel Xeon).", "HSE06 levels in VASP, 4 runs (100 atoms): 238 to 324 s each on 16 vCPUs (AMD EPYC).", "r²SCAN optical spectrum in VASP, 4 runs (100 atoms): 603 to 1,152 s each on 16 vCPUs (AMD EPYC).", "r²SCAN response to a field in VASP, with no result, 2 runs: 134 to 8,214 s each on 16 vCPUs (AMD EPYC)."]}